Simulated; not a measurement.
{"step": "PO* → O* + P*", "face": "MnP-type RhSi(011)", "about": "Part of a survey of atoms and small clusters of C, B, Si and P, some with N or O, which a precursor or co-reactant might leave in the thermal atomic layer deposition of RhSi on itself. The slab was cut from the crystal at rev-vdW-DF2's lattice (a = 5.570, b = 3.107, c = 6.393 Å), and is 7.0 Å thick, with its lowest 50% of atoms held and Si outermost. In rev-vdW-DF2 it had the lowest surface energy of 38 endings of 9 low-index faces that aren't polar, each in its smallest cell, at chemical potentials midway between those of the film's equilibria with its two neighbouring solids. In rev-vdW-DF2's tests of this slab with Cl, CO and an adatom, a finer k-mesh than the energies' moved an energy of adsorption by up to 0.02 eV (1.2%), and more held layers by 0.05 eV (3.8%), where the percentages are of those energies' mean size. The film is taken to be this form of the crystal, though it may grow in another, or be amorphous.", "method": "Plane-wave PAW DFT in our DFT code. rev-vdW-DF2 made the structures and vibrations, from starts that learned potentials proposed, and r²SCAN+rVV10, optB88-vdW and RPBE are single points on those structures. optB88-vdW is close kin to rev-vdW-DF2, so their agreement shows little, and RPBE has no dispersion, so it binds large fragments too weakly. A star marks what is adsorbed. Each fragment is alone in its cell on a clean face, where a film that grows is crowded and rough. Energies are electronic, with no zero-point energy unless they say so. The slab is Rh48Si48, with its lowest 48 atoms held, in a cell of 1.58 nm² by 22.5 Å, with a dipole correction. Its k-mesh is 2×2 shifted for structures and 2×2 shifted for energies, which are extrapolated from a Gaussian smearing of 0.2 eV. Each energy had a search for lower electronic states. rev-vdW-DF2's also tested for a magnet, and the other methods have spin only where it found one. Wavenumbers are with the slab held still, so by the reduced mass the stretch of a bond to one of its atoms is too low, by up to about half where that atom is much the lighter. Reactants and products are each at their lowest found, and apart, from runs that aren't among those timed here. Atoms count as bonded within 1.22 times the sum of their covalent radii plus 0.1 Å, and hollows of different stacking aren't told apart.", "search": "The learned potential PET-MAD began 18 scans and 40 guesses with the bonds half made, and refined the lowest, which it also tried at 24 other places. Another learned potential climbed from 32 copies of the lowest tops. DFT tried 3 of the lowest paths, and a lower one may exist. Moves between sites and conformers are taken to be faster than the step. One calculator jumped between all these structures, which is the likely cause of any warning on its trajectory's energy.", "known_errors": ["Against 15 barriers of small molecules on Ru, Rh, Ir and NiAl, derived from measurements (three are those of functionals that match molecular beams, one of them RPBE), the mean absolute error was 0.41 eV (46% of the mean size) in rev-vdW-DF2, 0.50 (55%) in r²SCAN+rVV10, 0.35 (39%) in optB88-vdW and 0.16 (18%) in RPBE. On average rev-vdW-DF2 put the 7 from the gas 0.56 eV (77%) too low, the 5 splittings on the surface 0.29 eV (31%) too low and the 3 recombinations 0.28 eV (22%) too high. In rev-vdW-DF2, 29 differences between them of over 0.2 eV (0.87 on average) were 58% off, and 86% had the right sign. So rev-vdW-DF2 missed our pass mark (0.2 eV and 25%, with differences under 50% off and 85% right in sign). RPBE met it. Trends between faces are barely tested. No measured case had a halogen, a precursor or a large ligand, or was on Mo or a silicide.", "No measured case had B, Si, P, a bare cluster or a C–C scission, and the error in an energy of formation grows with each atom.", "A random 162 steps were searched again on PET-MAD alone, about three times as hard and from another seed. In rev-vdW-DF2 its top was over 0.1 eV lower (about 14% of a typical barrier) in 24, and that much higher in 11. Only 10 of the lower ones were converged saddles that lead to the products, and those were at most 0.5 eV lower.", "As a test of the program alone, VASP made r²SCAN+rVV10 single points on the same structures for 1099 steps of smaller fragments without spin. Its barriers differed from our DFT code's by a mean 0.004 eV (0.6% of their mean size), and by at most 0.03."], "outcome": "The top is a saddle that was converged on DFT's forces, with a negative curvature along its mode. DFT relaxations from its two sides gave the structures before and after it. Those could stop at 0.05 eV/Å, so either may be a shelf and no true minimum.", "top_above_the_reactants_eV": {"rev-vdW-DF2": 1.05, "r²SCAN+rVV10": 1.14, "optB88-vdW": 1.07, "RPBE": 0.97, "range": "0.17 eV, 16% of their mean size (0.09 eV without RPBE)"}, "reaction_energy_eV": {"rev-vdW-DF2": 0.79, "r²SCAN+rVV10": 0.66, "optB88-vdW": 0.81, "RPBE": 0.69, "range": "0.15 eV, 20% of their mean size (0.15 eV without RPBE)", "signs": "agree"}, "rates": {"about": "By transition-state theory, at kT/h over the highest in free energy of the top and the two sides, with no tunnelling, diffusion or count of equivalent paths. Where two fragments meet, a constant is per site, and is to be multiplied by both coverages. The adsorbate's atoms vibrate harmonically on a rigid slab, with imaginary modes and those under 50 cm⁻¹ raised to that, which understates the entropy of what is loosely bound.", "°C": [200, 300, 400], "forward": {"rev-vdW-DF2_zero_point_change_to_the_top_eV": -0.03, "rev-vdW-DF2_prefactor_over_the_top_at_300_°C_per_s": "1.6e+13", "log10_rate_constant_per_s": {"rev-vdW-DF2": [2.3, 4.3, 5.6], "r²SCAN+rVV10": [1.3, 3.4, 4.9], "optB88-vdW": [2.1, 4.1, 5.5], "RPBE": [3.1, 4.9, 6.2], "range": [1.8, 1.5, 1.3], "range_without_RPBE": [1.0, 0.9, 0.7]}}, "backward": {"rev-vdW-DF2_zero_point_change_to_the_top_eV": -0.01, "rev-vdW-DF2_prefactor_over_the_top_at_300_°C_per_s": "6.4e+12", "log10_rate_constant_per_s": {"rev-vdW-DF2": [10.2, 10.7, 11.0], "r²SCAN+rVV10": [7.7, 8.6, 9.3], "optB88-vdW": [10.2, 10.7, 11.0], "RPBE": [9.9, 10.4, 10.8], "range": [2.5, 2.1, 1.7], "range_without_RPBE": [2.5, 2.1, 1.7]}}}, "in_rev-vdW-DF2": {"apart": {"PO*": "O to 1 Si; P to 2 Rh and 1 Si", "O*": "O to 1 Rh and 1 Si", "P*": "P to 2 Rh and 2 Si"}, "along_the_path": {"before": {"eV_against_the_top_on_the_structures_mesh": -0.85, "parting_O1–P2_Å": 1.7, "bonded": "O to 1 Si; P to 2 Rh and 1 Si"}, "top": {"eV_against_the_top_on_the_structures_mesh": 0.0, "parting_O1–P2_Å": 2.64, "bonded": "O to 1 Si; P to 3 Rh and 1 Si"}, "after": {"eV_against_the_top_on_the_structures_mesh": -0.13, "parting_O1–P2_Å": 3.75, "bonded": "O to 1 Si; P to 3 Rh and 2 Si"}}, "at_the_top": {"bonds_to_the_slab_Å": {"O1–Si(s)": [1.58], "P2–Rh(s)": [2.29, 2.45, 2.68], "P2–Si(s)": [2.56]}, "bader_charge_e": -1.22, "bader_charges_e": {"O1": -1.33, "P2": 0.1}, "work_function_eV": {"clean": 4.84, "with_it": 5.31}, "d_band_centre_of_the_bonded_atoms_when_clean_eV": -2.07, "largest_move_of_a_slab_atom_Å": 0.39, "wavenumbers_cm-1": "149i 109 150 200 317 802", "structure_Å": "O1 0.00 0.00 1.91; P2 -2.20 1.06 0.90; Si(s) 0.38 -0.11 0.38; Si(s) -2.59 1.81 -1.51; Rh(s) -1.96 -0.48 -0.77; Rh(s) -4.49 0.63 -0.43; Rh(s) -0.44 2.08 -0.47"}}, "run_times": ["a search for a fragment's poses with the learned potential PET-MAD (98 atoms): 176 s on 16 vCPUs (AMD EPYC).", "a search for a step's saddles with the learned potential PET-MAD (98 atoms): 636 s on 16 vCPUs (Intel Xeon).", "rev-vdW-DF2 search for a saddle and its ends in our DFT code, with the learned potential PET-MAD choosing the steps (98 atoms): 1,392 s on 16 vCPUs (Intel Xeon).", "rev-vdW-DF2 relaxation of a slab in our DFT code (96 atoms): 34 s on 16 vCPUs (AMD EPYC).", "rev-vdW-DF2 single point on a slab in our DFT code, with a search for lower electronic states, 3 runs (96 to 98 atoms): 20 to 368 s each on 16 vCPUs (AMD EPYC, Intel Xeon).", "r²SCAN+rVV10 single point on a slab in our DFT code, with a search for lower electronic states, 2 runs (96 to 98 atoms): 98 to 206 s each on 16 vCPUs (AMD EPYC, Intel Xeon).", "optB88-vdW single point on a slab in our DFT code, with a search for lower electronic states, 2 runs (96 to 98 atoms): 34 to 47 s each on 16 vCPUs (AMD EPYC).", "RPBE single point on a slab in our DFT code, with a search for lower electronic states, 2 runs (96 to 98 atoms): 19 to 30 s each on 16 vCPUs (AMD EPYC).", "searches for saddles and their ends with a learned potential, and not DFT (98 atoms): 31 s on one shared H100.", "rev-vdW-DF2 force constants of an adsorbate by finite differences in our DFT code (98 atoms): 696 s on 16 vCPUs (Intel Xeon)."]}